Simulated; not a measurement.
{"formula": "LaAu8Bi3", "space_group": "R3m", "property": "Bader charges", "method": {"name": "r²SCAN, with Bader's analysis of the density", "program": "our DFT code", "known_error": "In our tests on over 100 crystals, our DFT code's and VASP's mean charges of an element differed by 0.01 e in the median, and by about 0.3 e at most, in perchlorates, where our DFT code's match a calculation with all the electrons."}, "notes": ["Sites are numbered by element in the order of the structure's list, and are given only where an element's atoms differ by 0.05 e or more.", "A Bader charge is not an oxidation state: in a salt it's usually smaller, and in an alloy it also counts how the atoms share the space.", "Our own script averages the atoms' charges, and gives any maximum of the density on a bond between two like atoms of a non-metal or metalloid to those atoms.", "Electrons between the atoms, as in an electride, count as an atom's unless the density has a maximum there.", "The values leave out spin–orbit coupling."], "structure": {"cell": {"a": 5.685, "c": 28.14}, "sites": [["La", "3a", 0, 0, 0], ["Au", "3a", 0, 0, 0.1875], ["Au", "3a", 0, 0, 0.687], ["Au", "9b", 0.1661, 0.8339, 0.2712], ["Au", "9b", 0.1674, 0.8326, 0.7702], ["Bi", "3a", 0, 0, 0.3799], ["Bi", "3a", 0, 0, 0.5025], ["Bi", "3a", 0, 0, 0.8712]], "relaxed_in": "r²SCAN", "starting_structure": "a calculated one from the Alexandria database"}, "values": {"mean_charges_e": {"La": 1.71, "Au": -0.35, "Bi": 0.36}, "charges_of_unlike_sites_e": {"Au1": -0.28, "Au2": -0.42, "Au3": -0.38, "Au4": -0.32, "Bi1": 0.23, "Bi2": 0.53, "Bi3": 0.32}, "mean_basin_volumes_Å3": {"La": 21.0, "Au": 20.7, "Bi": 25.3}}, "ground_state": {"method": "r²SCAN", "program": "our DFT code", "energy_above_hull_meV_per_atom": 51, "magnetic_order": "none"}, "notes_on_the_results": {"notes": ["The remaining notes are on the crystal's structure and ground state.", "Spin–orbit coupling takes the ground state's density of states at the Fermi level from 0.23 to 0.30 per eV per atom."]}, "run_times": {"this_property": ["Our DFT code, r²SCAN single point with Bader charges (12 atoms, 392 k-points): 49 s on 4 vCPUs (AMD EPYC)."]}}